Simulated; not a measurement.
{"molecule": "Ge2", "what": "The cross section and rate for the ionisation of digermanium by electrons, with its polarisability, in the gas", "formula": "Ge2", "smiles": "[Ge]=[Ge]", "about": "Each species is calculated as one molecule in vacuum, in its lowest form found. Molecules are chosen to fill series, and some have never been made.", "series": ["The ions of the elements' diatomic molecules, in the gas"], "method": {"structure": "The lowest form found of the neutral, a triplet, from starts that the learned potential OrbMol-v2 proposed. It was relaxed in ωB97X-D3(BJ), in PySCF.", "cross_section": "The binary-encounter-Bethe (BEB) model of Kim and Rudd (Phys. Rev. A 50, 3954), a formula with no fitted constant, on the binding and kinetic energies of Hartree–Fock orbitals from PySCF 2.15.1. Those are in def2-TZVP. The level with the largest share (95%) of the orbital that ωB97X-D3(BJ)'s ion lacks is moved to ωB97M-V's vertical ionisation energy, as is any that lies above that, and the others keep Hartree–Fock's energies, which are often too deep. The rates depend strongly on those levels, so they're rougher than the peak. It's the total over all the ions that a collision gives, but leaves out excitation followed by autoionisation. Orbitals of like energies are listed together. Atoms beyond Ne have that basis uncontracted, and SBKJC core potentials, after Huo and Kim (Chem. Phys. Lett. 319, 576). Ionisation from those cores is left out.", "on_G₀W₀'s_levels": "The same sum, on ωB97X-D3(BJ)'s orbitals in that basis, with their binding energies from PySCF's G₀W₀ (density-fitted, by analytic continuation), and with no level moved. Each estimates a band of the photoelectron spectrum, without spin–orbit coupling, though beyond about 20 eV a real band often breaks up into satellites. Levels that DFT puts deeper than 40 eV only keep DFT's energies, and are marked so. A level's make-up is Löwdin's, in the free atoms' orbitals. Each spin has levels of its own, which only roughly stand for the ion's multiplets.", "dipole_and_polarisability": "ωB97M-V without its VV10 term, in PySCF, with all electrons in x2c-TZVPPall and diffuse functions. The polarisability is the electronic part alone, from the dipole in small static fields."}, "checks_against_measurements": ["On 13 measured peak cross sections of main-group molecules (etchants, CO2 and halides of Si, Ga, Ge and Sn), BEB on Hartree–Fock's levels is off by a mean of 1.54 Å² (20.6%), and it misses the limits that were set beforehand (20% in values, 50% in their differences, and 85% of those with the right sign). Its mean signed error is -9.8%, and its largest is 3.71 Å². Its differences between related molecules are 38% off, and 10 of the 11 that are clearly not zero have the right sign. On those 13, BEB on G₀W₀'s levels is off by 22.7%, and misses the limits too. On 7 more (alcohols, oxides of nitrogen and C2H2), which are too few to judge, the two are off by 12.5% and 20.6%, or 16.1% and 19.5% with a rough value for SiMe4.", "The rates, and the cross sections away from the peak, aren't checked.", "On 240 measured photoelectron bands up to 20 eV, of 50 small closed-shell molecules with no metal (matched in order), G₀W₀ is off by a mean of 0.24 eV (1.6%) and at most 1.0 eV, which passes the limit of 3% that was set beforehand. On 58 measured first bands of closed shells, many with heavy atoms, G₀W₀ is off by a mean of 0.15 eV (1.3%) and at most 0.5 eV, which passes the limit of 3% that was set beforehand. Radicals' aren't checked.", "On 16 measured polarisabilities (of hydrides, halides, three metallocenes and OsO4), ωB97M-V is off by a mean of 0.31 Å³ (3.6%), which passes the limit of 6% that was set beforehand, as do its trends. It had no case like this one, so this counts as unchecked."], "vertical_ionisation_energy_eV": {"ωB97M-V": 7.57, "PBE0-D3(BJ)": 7.54, "r²SCAN-D4": 7.6, "B2GP-PLYP-D3(BJ)": 7.55, "CCSD(T)": 7.62}, "Hartree–Fock_orbitals_[binding_eV,kinetic_eV,electrons]": [[7.4, 11.5, 1, "moved to the ionisation energy"], [7.7, 11.4, 1], [8.1, 8.6, 2], [12.9, 9.3, 1], [14.2, 9.5, 1], [17.4, 7.7, 1], [20.1, 7.0, 1]], "BEB_cross_section_Å²": {"8 eV": 0.165, "10 eV": 1.83, "12 eV": 3.31, "15 eV": 5.09, "20 eV": 7.15, "30 eV": 9.08, "50 eV": 9.43, "70 eV": 8.76, "100 eV": 7.65, "200 eV": 5.23, "500 eV": 2.75, "1000 eV": 1.59}, "its_peak": {"eV": 42, "Å²": 9.53}, "BEB_rate_coefficient_for_Maxwellian_electrons_m³_per_s": {"kT = 2 eV": {"value": 1.7e-15, "with_the_methods'_highest_and_lowest_ionisation_energies": [1.7e-15, 1.7e-15]}, "kT = 3 eV": {"value": 8.4e-15, "with_the_methods'_highest_and_lowest_ionisation_energies": [8.3e-15, 8.4e-15]}, "kT = 5 eV": {"value": 3.3e-14, "with_the_methods'_highest_and_lowest_ionisation_energies": [3.3e-14, 3.4e-14]}, "kT = 10 eV": {"value": 1.1e-13, "with_the_methods'_highest_and_lowest_ionisation_energies": [1.1e-13, 1.1e-13]}}, "on_G₀W₀'s_levels": {"G₀W₀_levels_[binding_eV,kinetic_eV,electrons,make-up]": [[7.5, 11.5, 1, "84% Ge 4p"], [8.0, 11.7, 1, "83% Ge 4p"], [8.3, 9.1, 2, "97% Ge 4p"], [12.5, 9.5, 1, "77% Ge 4s, 23% Ge 4p"], [13.4, 9.7, 1, "80% Ge 4s, 20% Ge 4p"], [16.3, 7.4, 1, "87% Ge 4s"], [17.5, 7.1, 1, "87% Ge 4s"]], "BEB_cross_section_Å²": {"8 eV": 0.111, "10 eV": 1.62, "12 eV": 3.04, "15 eV": 4.86, "20 eV": 7.05, "30 eV": 9.07, "50 eV": 9.47, "70 eV": 8.82, "100 eV": 7.71, "200 eV": 5.28, "500 eV": 2.77, "1000 eV": 1.61}, "its_peak": {"eV": 42, "Å²": 9.57}, "BEB_rate_coefficient_for_Maxwellian_electrons_m³_per_s": {"kT = 2 eV": 1.6e-15, "kT = 3 eV": 7.8e-15, "kT = 5 eV": 3.2e-14, "kT = 10 eV": 1.1e-13}, "agreement": "Its first level, at 7.54 eV, is within 1% of ωB97M-V's vertical ionisation energy without its spin–orbit shift. Its peak is within 1% of that on Hartree–Fock's levels, and its rate at kT = 3 eV is 7% below theirs."}, "in_ωB97M-V": {"dipole_moment_D": 0.0, "mean_polarisability_Å³": 14.4}, "atoms_in_ωB97X-D3(BJ)_Å": "Ge 0.000 0.000 0.000; Ge -2.332 -0.010 -0.007", "run_times": ["ωB97X-D3(BJ) relaxations of a neutral species, with its vibrations, and its single points in four functionals and with spin–orbit coupling, and its ions at that structure, its Hartree–Fock orbitals and its dipole in small fields, in PySCF (2 atoms): 212 s on 4 vCPUs (AMD EPYC).", "ωB97X-D3(BJ) single points of a neutral and its cation, with the neutral's Hartree–Fock orbitals and G0W0 levels, in PySCF (2 atoms): 32 s on 4 vCPUs (AMD EPYC)."]}